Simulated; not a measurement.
{"formula": "Tl2FeSnCl6", "space_group": "P-1", "property": "magnetic ground state among collinear orders", "method": {"name": "r²SCAN+U+rVV10 (U = 2.5 eV on Fe)", "program": "dft", "known_error": "On oxides and halides with a U in our tests, it told rightly whether a magnet has a net moment or is an antiferromagnet in 158 of 184, missed measured ordered moments by 0.3 μB on average, and gave an order to 10 of 11 that really have none. Its competing phases and elements may have used any of our builds. Put on one zero, their energies agreed within 0.13 meV per atom in nine of ten, but about one magnetic run in fifty ended in another state."}, "notes": ["The moments are spins alone, and a site's is that within a sphere whose radius is about 0.4 of its atom's shortest bond.", "A label such as Cl3 counts that element's sites, in the structure's order.", "The values with spin–orbit coupling rest on a further run, with no atom moved and the spins started along c. All the others leave it out.", "In our tests on five chlorides and bromides, the gap in r²SCAN with a U was up to 1.5 eV too narrow.", "With a U, an order of the d orbitals can distort a crystal far more than it really does."], "caution": "Some of these results are doubtful; see the notes after them.", "values": {"magnetic_order": "antiferromagnetic", "kind_of_order_is_decided_in_this_method": true, "net_moment_μB_per_formula_unit": 0.0, "site_moments_μB": {"Fe": [3.57, -3.57], "Cl3": [0.03, -0.03]}, "with_spin_orbit": {"sizes_of_spin_moments_μB": {"Fe": 3.57}}, "without_it_on_the_same_k_points": {"sizes_of_spin_moments_μB": {"Fe": 3.57}}, "list_of_orders": [{"order": "the ground state's order (spins opposed in none of the Fe–Fe pairs at 7.16 Å, none at 7.19 Å and all at 7.22 Å)", "energy_meV_per_magnetic_atom": -10.8}, {"order": "spins opposed in all of the Fe–Fe pairs at 7.16 Å, none at 7.19 Å and none at 7.22 Å", "energy_meV_per_magnetic_atom": -10.8}, {"order": "spins opposed in none of the Fe–Fe pairs at 7.16 Å, all at 7.19 Å and all at 7.22 Å", "energy_meV_per_magnetic_atom": -10.6}, {"order": "spins opposed in all of the Fe–Fe pairs at 7.16 Å, all at 7.19 Å and none at 7.22 Å", "energy_meV_per_magnetic_atom": -10.3}, {"order": "parallel spins", "energy_meV_per_magnetic_atom": 0}]}, "structure": {"cell": {"a": 7.158, "b": 7.184, "c": 7.214, "alpha": 119.17, "beta": 90.97, "gamma": 117.66}, "sites": [["Tl", "2i", 0.2315, 0.4947, 0.7584], ["Fe", "1a", 0, 0, 0], ["Sn", "1f", 0.5, 0, 0.5], ["Cl", "2i", 0.166, 0.9825, 0.6955], ["Cl", "2i", 0.2101, 0.4755, 0.2007], ["Cl", "2i", 0.3133, 0.0415, 0.1904]], "relaxed_in": "r²SCAN+U+rVV10 (U = 2.5 eV on Fe)", "starting_structure": "a calculated one from the Alexandria database"}, "ground_state": {"method": "r²SCAN+U+rVV10", "program": "dft", "energy_above_hull_meV_per_atom": 45}, "notes_on_the_results": {"notes": ["By their coarse meshes of k-points, the list's energies can be several meV off.", "The crystal's relaxation began in space group R-3 with 10 atoms in the primitive cell, and didn't keep that symmetry.", "Spins are parallel out to 7.18 Å, and opposed in all of the Fe–Fe pairs at 7.21 Å and in all at 7.29 Å. The spins form alternating (001) layers, 6.0 Å apart. With its spins parallel, the net moment is 4.00 μB per formula unit, which counts the spin outside the spheres too.", "This is the lowest state found from nine collinear starts. The list's distances and energies, per Fe, are from rougher runs with fewer k-points, on the structure relaxed from parallel spins. With the two compared states relaxed and with the full k-points, this state lies 6.8 meV per Fe below parallel spins. The list leaves out further states, from −2.2 up.", "The electrons with a U may settle in several states, and this is the lowest that a search found in this cell. The orbitals with a U have less symmetry than the starting structure, and the atoms were free to follow. A run that starts from free atoms' orbitals, with high parallel spins, ends instead in another insulating state. That lies 3 meV per atom above the lowest state that a search of the orbitals finds, with both on a starting guess that a learned potential had relaxed and DFT hadn't."]}}